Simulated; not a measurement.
{"formula": "Hf3N4", "space_group": "I-43d", "property": "the elastic constants, and the bulk, shear and Young's moduli", "method": {"name": "small strains, starting from the crystal as relaxed in SCAN", "program": "VASP 6.6.1", "run_in": "SCAN", "as_run": ["VASP strained the relaxed crystal, in SCAN."], "in_general": "The cell is strained slightly along each independent direction, its atoms are relaxed, and the elastic constants are read from the stresses, in the ground state's own method and magnetic order. The moduli are Hill's means for a dense polycrystal at 0 K. They say how a perfect crystal gives at first, and nothing of when it yields or breaks. Our DFT code, VASP or ABINIT gives the forces and stresses, and our own scripts fit the constants to them. Outside our DFT code they also relax the atoms, and they correct VASP's stress for its cutoff."}, "notes": ["VASP strained the relaxed crystal, in SCAN."], "structure": {"cell": {"a": 6.671}, "sites": [["Hf", "12a", 0.375, 0, 0.25], ["N", "16c", 0.0668, 0.0668, 0.0668]], "relaxed_in": "SCAN", "starting_structure": "a measured one from the Crystallography Open Database"}, "values": {"bulk_modulus_in_GPa": 237, "shear_modulus_in_GPa": 131, "Young's_modulus_in_GPa": 331}, "notes_on_the_results": {"notes": ["Elastic constants in GPa (atoms relaxed under strains of about 1%): C₁₁ = 437, C₁₂ = 137, C₄₄ = 119.", "A polycrystal, by Hill's mean: bulk modulus 237 GPa, shear modulus 131 GPa, Young's modulus 331 GPa, Poisson's ratio 0.27."]}, "run_times": {"this_calculation": ["The learned potential PET-OMat, finite-difference Hessian to precondition DFT's relaxation, 3 runs (14 atoms): 10 to 12 s each on 4 vCPUs (AMD EPYC), summing to 34 s.", "VASP, SCAN relaxation in a fixed cell for the elastic constants, 3 runs (14 atoms, 5×5×5 k-mesh): from 2.5 min (2 steps) to 7.6 min (3 steps) on 16 vCPUs (AMD EPYC), summing to 16 min.", "Together these used 4.4 vCPU-hours."]}}